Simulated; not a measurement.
{"material": "A free film of anatase (I4₁/amd) TiO2 with (101) faces, 6 layers of cations thick, in a 2×1 cell, at its crystal's own lattice, bare, doped with 1 × (1 Ca for Ti and 1 O vacancy) in the cell", "series": ["A free film of anatase (I4₁/amd) TiO2 with (101) faces, 6 layers of cations thick, in a 2×1 cell, at its crystal's own lattice, bare, doped with 1 × (a dopant's neutral group) in the cell. What changes is the dopant.", "A free film of TiO2, 6 layers of cations thick, with 4 in each, at its crystal's own lattice, doped with 1 × (1 Ca for Ti and 1 O vacancy) in the cell. What changes is the phase and its face."], "method": "Plane-wave PAW DFT in VASP 6.6.1, with static nuclei and a 600 eV cutoff, on a neutral periodic film of Ti23CaO47 with 14 Å of vacuum and a dipole correction. It was cut from the crystal's r²SCAN+rVV10 structure (indexed on a cell of 3.775, 3.775 and 9.530 Å at 90.0°, 90.0° and 90.0°), with a face of 7.549 × 5.462 Å at 69.8°. Energies are on a 1×3 k-mesh that is shifted off Γ. Levels are on a 2×2 one with Γ, which can miss a band's edge, and so are HSE06's energies, as differences from r²SCAN+rVV10's. One-shot HSE06 is HSE06's energy and levels on r²SCAN+rVV10's orbitals, without self-consistency. There is no vibrational energy, substrate or electrode. The cell has 24 cation sites, 4 in each layer, so the dopants aren't dilute. At each depth the learned potential PET-MAD, with an electrostatic term of ours, searched their sites and surroundings, from the undoped film's r²SCAN+rVV10 structure. The dopants stay in the named layers of cations, or for an anion beside them, and anything that only balances their charge may lie about a layer further. The middle is only 2 layers under a face's, so it isn't the bulk. It is both central layers, which dopants may share, so the sign of the vacuum's step there can depend on which the search took. r²SCAN+rVV10 relaxed the lowest few, with every atom free and steps from PET-MAD, and the other functionals' values are single points on the lowest that keeps the phase, or failing that the lowest. For the solution energy the undoped film takes up 1 cation of rock-salt CaO and gives off 1 cation of rutile TiO2. By our own mark, a doped film keeps its phase if the bonds of the half of its cations that lie furthest from the dopants are, as vectors, within 0.16 Å of the undoped film's on average.", "known_errors": ["r²SCAN+rVV10's segregation energies, against 4 estimated from annealed surfaces (Y in ZrO2 and Al2O3, Ca in MgO and Mg in Al2O3): 143% off on average (our mark is 50%), and 3 are too large in size; 4 of 4 have the right sign. This missed our marks. Their trends across dopants, and the solution energies, are unchecked.", "The crystals' ionisation energies in HSE06, one-shot or self-consistent, against 9 from photoemission on oxides and GaN: 7% off on average (our mark is 10%), and 3 are too large in size; the changes between them are 71% off (mark 50%), and 24 of 27 go the right way. This missed our marks.", "A search with twice the effort, from another seed, found a lower form, by over 0.05 eV a cell, in 3 of 35 of the dopants' depths that keep their phase. The largest gain was 1.05 eV a cell, or 70% of their mean solution energy.", "In PBEsol, Quantum ESPRESSO's energies for each area differ from VASP's by 1.1% on average, in 82 of our bare films.", "On average over the 83 of our bare TiO2 films that had both, one-shot HSE06 differs from self-consistent HSE06 by 1.2% in the energy for each area, -0.04 eV (-0.4%) in the ionisation energy and +0.40 eV (+10.1%) in the gap.", "All these functionals put the anatase, brookite and α-PbO₂-type crystals under rutile, but calorimetry has the first two 27 and 7 meV per cation over it (Ranade et al., 2002), so comparisons of TiO2's phases are biased against rutile.", "A dopant's own empty level may be further off. One-shot gaps are wider than self-consistent ones by 10% in TiO2, 32% in CeO2, and within 5% of them in our other compounds that had both.", "A doped film often has several nearly tied forms, and which is lowest can change the vacuum's step by 1 eV, or as much as its whole size."], "thickness_at_the_crystal's_density_nm": 2.11, "segregation_energy_eV_per_Ca": {"about": "The film's energy with the dopants there, over that with them in its middle.", "in the top layer": {"r²SCAN+rVV10": -1.229, "r²SCAN": -1.083, "PBEsol": -0.96, "LDA": -1.14, "one-shot HSE06": -0.959, "methods_agree_on_the_sign": "yes"}, "in the second layer": {"r²SCAN+rVV10": -0.062, "r²SCAN": -0.052, "PBEsol": -0.054, "LDA": -0.084, "one-shot HSE06": -0.07, "methods_agree_on_the_sign": "yes"}}, "about_the_edges": "Against the vacuum beside each face. The film's own edges are its last filled and first empty levels, wherever in the film they lie.", "the_undoped_film's_own_edges_eV": {"r²SCAN+rVV10": {"top": {"ionisation_energy": 7.69, "electron_affinity": 5.09}, "bottom": {"ionisation_energy": 7.7, "electron_affinity": 5.1}, "gap": 2.6}, "one-shot HSE06": {"top": {"ionisation_energy": 8.38, "electron_affinity": 4.27}, "bottom": {"ionisation_energy": 8.39, "electron_affinity": 4.28}, "gap": 4.11}}, "about_the_sites": "Coordinations are Hoppe's effective ones, with their weighted bond lengths, and charges are Bader's. A vacancy's place is the undoped film's O site that is left over when the others are paired with the doped film's anions. Those often move so that two or more sites share the vacancy, and another of them, a few Å away, could then as well have been given.", "with_the_dopants": {"in the top layer": {"search": "PET-MAD relaxed 576 starts, of which 0 left the phase, and r²SCAN+rVV10 relaxed 1. Of PET-MAD's starts, 4 came from the forms that like dopants or hosts take.", "r²SCAN+rVV10_change_in_the_bonds_far_from_them_A": 0.01, "that_change_in_each_layer_from_the_top_A": [0.49, 0.12, 0.05, 0.02, 0.01, 0.01], "solution_energy_eV_per_Ca": {"r²SCAN+rVV10": 0.326, "r²SCAN": 0.32, "PBEsol": 0.313, "LDA": 0.306, "one-shot HSE06": 0.3, "methods_agree_on_the_sign": "yes"}, "change_from_the_undoped_film_in_the_top's_vacuum_over_the_bottom's_eV": {"r²SCAN+rVV10": -1.49, "r²SCAN": -1.5, "PBEsol": -1.44, "LDA": -1.44}, "the_film's_own_edges_eV": {"r²SCAN+rVV10": {"top": {"ionisation_energy": 6.14, "electron_affinity": 3.55}, "bottom": {"ionisation_energy": 7.64, "electron_affinity": 5.05}, "gap": 2.59}, "one-shot HSE06": {"top": {"ionisation_energy": 6.86, "electron_affinity": 2.73}, "bottom": {"ionisation_energy": 8.36, "electron_affinity": 4.23}, "gap": 4.12}}, "r²SCAN+rVV10_sites": [{"what": "Ca", "depth_under_the_top_layer_A": -0.66, "coordination": 4.0, "bond_A": 2.209, "bader_charge_e": 1.6}, {"what": "O vacancy", "depth_under_the_top_layer_A": -1.08, "distances_to_those_before_A": [1.64]}]}, "in the second layer": {"search": "PET-MAD relaxed 578 starts, of which 0 left the phase, and r²SCAN+rVV10 relaxed 3. Of PET-MAD's starts, 6 came from the forms that like dopants or hosts take. The others ended +0.06 and +0.18 eV from this one.", "r²SCAN+rVV10_change_in_the_bonds_far_from_them_A": 0.02, "that_change_in_each_layer_from_the_top_A": [0.12, 0.58, 0.09, 0.03, 0.02, 0.01], "solution_energy_eV_per_Ca": {"r²SCAN+rVV10": 1.493, "r²SCAN": 1.35, "PBEsol": 1.219, "LDA": 1.362, "one-shot HSE06": 1.189, "methods_agree_on_the_sign": "yes"}, "change_from_the_undoped_film_in_the_top's_vacuum_over_the_bottom's_eV": {"r²SCAN+rVV10": -0.04, "r²SCAN": -0.04, "PBEsol": -0.03, "LDA": -0.03}, "the_film's_own_edges_eV": {"r²SCAN+rVV10": {"top": {"ionisation_energy": 7.66, "electron_affinity": 4.97}, "bottom": {"ionisation_energy": 7.71, "electron_affinity": 5.03}, "gap": 2.68}, "one-shot HSE06": {"top": {"ionisation_energy": 8.35, "electron_affinity": 4.15}, "bottom": {"ionisation_energy": 8.4, "electron_affinity": 4.2}, "gap": 4.2}}, "r²SCAN+rVV10_sites": [{"what": "Ca", "depth_under_the_top_layer_A": 4.06, "coordination": 5.8, "bond_A": 2.25, "bader_charge_e": 1.57}, {"what": "O vacancy", "depth_under_the_top_layer_A": 3.42, "distances_to_those_before_A": [4.06]}]}, "in the middle": {"search": "PET-MAD relaxed 577 starts, of which 0 left the phase, and r²SCAN+rVV10 relaxed 3. Of PET-MAD's starts, 5 came from the forms that like dopants or hosts take. The others ended +0.06 and +0.29 eV from this one.", "r²SCAN+rVV10_change_in_the_bonds_far_from_them_A": 0.03, "that_change_in_each_layer_from_the_top_A": [0.03, 0.09, 0.58, 0.1, 0.03, 0.02], "solution_energy_eV_per_Ca": {"r²SCAN+rVV10": 1.554, "r²SCAN": 1.402, "PBEsol": 1.273, "LDA": 1.446, "one-shot HSE06": 1.259, "methods_agree_on_the_sign": "yes"}, "change_from_the_undoped_film_in_the_top's_vacuum_over_the_bottom's_eV": {"r²SCAN+rVV10": -0.06, "r²SCAN": -0.06, "PBEsol": -0.04, "LDA": -0.04}, "the_film's_own_edges_eV": {"r²SCAN+rVV10": {"top": {"ionisation_energy": 7.64, "electron_affinity": 4.89}, "bottom": {"ionisation_energy": 7.72, "electron_affinity": 4.96}, "gap": 2.76}, "one-shot HSE06": {"top": {"ionisation_energy": 8.34, "electron_affinity": 4.05}, "bottom": {"ionisation_energy": 8.41, "electron_affinity": 4.13}, "gap": 4.28}}, "r²SCAN+rVV10_sites": [{"what": "Ca", "depth_under_the_top_layer_A": 7.62, "coordination": 5.7, "bond_A": 2.242, "bader_charge_e": 1.57}, {"what": "O vacancy", "depth_under_the_top_layer_A": 6.88, "distances_to_those_before_A": [4.0]}]}}, "r²SCAN+rVV10_structure_with_the_dopants_in_the_top_layer": {"cell_A": [[7.549, 0.0, 0.0], [1.887, 5.125, 0.0], [0.0, 0.0, 33.9]], "fractional_positions": {"O": "0.1924 0.2767 0.7938; 0.0659 0.8385 0.7818; 0.5182 0.8379 0.7788; 0.8565 0.5702 0.7535; 0.3543 0.5827 0.7446; 0.6931 0.2131 0.7243; 0.2100 0.1557 0.7228; 0.0863 0.6090 0.6900; 0.6055 0.6400 0.6871; 0.9520 0.1851 0.6636; 0.4491 0.1942 0.6621; 0.2738 0.8954 0.6457; 0.7715 0.9110 0.6445; 0.1298 0.4678 0.6198; 0.6291 0.4752 0.6196; 0.0260 0.8923 0.5855; 0.5240 0.8969 0.5842; 0.8828 0.4623 0.5593; 0.3820 0.4631 0.5590; 0.7041 0.1761 0.5419; 0.2043 0.1754 0.5418; 0.0616 0.7447 0.5161; 0.5618 0.7448 0.5156; 0.9556 0.1689 0.4818; 0.4560 0.1698 0.4814; 0.8134 0.7391 0.4554; 0.3129 0.7394 0.4553; 0.1355 0.4504 0.4387; 0.6352 0.4509 0.4385; 0.9922 0.0229 0.4123; 0.4920 0.0232 0.4121; 0.8856 0.4496 0.3786; 0.3852 0.4501 0.3785; 0.7421 0.0231 0.3518; 0.2419 0.0232 0.3518; 0.0649 0.7320 0.3355; 0.5647 0.7321 0.3355; 0.9200 0.3112 0.3083; 0.4200 0.3114 0.3082; 0.8105 0.7495 0.2762; 0.3103 0.7497 0.2761; 0.6690 0.3152 0.2477; 0.1690 0.3152 0.2477; 0.9898 0.0322 0.2254; 0.4898 0.0321 0.2254; 0.8428 0.6200 0.2063; 0.3428 0.6200 0.2062", "Ca": "0.7587 0.9755 0.7791", "Ti": "0.2606 0.9563 0.7677; 0.1263 0.5070 0.7532; 0.6158 0.5631 0.7381; 0.1788 0.2675 0.6676; 0.6847 0.2574 0.6667; 0.0443 0.8182 0.6439; 0.5345 0.8414 0.6386; 0.1132 0.5389 0.5634; 0.6155 0.5324 0.5628; 0.9748 0.0978 0.5391; 0.4706 0.1049 0.5368; 0.0445 0.8134 0.4592; 0.5457 0.8099 0.4589; 0.9052 0.3735 0.4355; 0.4033 0.3760 0.4347; 0.9739 0.0958 0.3546; 0.4742 0.0945 0.3545; 0.8350 0.6522 0.3331; 0.3343 0.6529 0.3328; 0.9002 0.3903 0.2480; 0.4003 0.3899 0.2480; 0.7649 0.9322 0.2317; 0.2647 0.9322 0.2316"}}, "run_times": ["a crystal's r²SCAN+rVV10 relaxation in VASP, with steps from PET-MAD, 3 runs (2 to 6 atoms): 96 to 370 s each on 8 vCPUs (AMD EPYC, Intel Xeon).", "a search of the faces with the learned potential PET-MAD, 4 runs (36 to 72 atoms): 168 to 471 s each on 16 vCPUs (AMD EPYC, Intel Xeon).", "a film's r²SCAN+rVV10 relaxation in VASP, with steps from PET-MAD (36 atoms): 1,035 s on 16 vCPUs (AMD EPYC).", "a film's r²SCAN+rVV10 relaxation in VASP, with steps from PET-MAD, 9 runs (71 to 72 atoms): 895 to 2,376 s each on 32 vCPUs (AMD EPYC, Intel Xeon).", "a search of the dopants' sites with the learned potential PET-MAD, 12 runs (71 atoms): 181 to 517 s each on 32 vCPUs (AMD EPYC, Intel Xeon).", "a search of the dopants' sites with the learned potential PET-MAD, 4 runs (71 atoms): 29 to 121 s each on 8 vCPUs (AMD EPYC, Intel Xeon).", "a film's single points in VASP, in r²SCAN+rVV10, r²SCAN, PBEsol and the LDA, with Bader's charges by critic2, 4 runs (71 to 72 atoms): 2,051 to 2,487 s each on 32 vCPUs (AMD EPYC).", "a film's one-shot HSE06 single point in VASP, after one in r²SCAN+rVV10, 3 runs (71 atoms): 2,213 to 2,620 s each on 16 vCPUs (AMD EPYC, Intel Xeon).", "a film's one-shot HSE06 single point in VASP, after one in r²SCAN+rVV10 (72 atoms): 1,336 s on 32 vCPUs (AMD EPYC).", "a crystal's single points in VASP, in r²SCAN+rVV10, r²SCAN, PBEsol and the LDA, with Bader's charges by critic2, 3 runs (2 to 12 atoms): 56 to 192 s each on 8 vCPUs (AMD EPYC).", "a crystal's one-shot HSE06 single point in VASP, after one in r²SCAN+rVV10, 3 runs (2 to 12 atoms): 34 to 351 s each on 8 vCPUs (AMD EPYC, Intel Xeon)."]}